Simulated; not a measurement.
{"formula": "Au4Bi3Sb", "space_group": "Pm-3m", "property": "band gap", "method": {"name": "HSE06, without phonons or spin–orbit coupling, but for the values that name the coupling", "program": "dft", "known_error": "In our tests HSE06 closed several narrow gaps, of up to 0.3 eV, and an optical one of 0.75 eV. A zero can also be false where the real crystal has a lower symmetry."}, "structure": {"cell": {"a": 5.807}, "sites": [["Au", "1a", 0, 0, 0], ["Au", "3c", 0, 0.5, 0.5], ["Bi", "3d", 0.5, 0, 0], ["Sb", "1b", 0.5, 0.5, 0.5]], "relaxed_in": "r²SCAN+rVV10", "starting_structure": "a calculated one from the Alexandria database"}, "values": {"band_gap_eV": 0.0, "band_gap_with_spin_orbit_eV": 0.0}, "ground_state": {"method": "r²SCAN+rVV10", "program": "dft", "energy_above_hull_meV_per_atom": 44, "band_gap_eV": 0.0, "band_gap_with_spin_orbit_eV": 0.0, "magnetic_order": "none"}, "notes_on_the_results": {"notes": ["When HSE06 is made self-consistent with spin–orbit coupling, there is still no gap."]}, "run_times": {"this_property": ["HSE06 single point with band energies (8 atoms, 5×5×5 k-mesh, bands at 2 k-points): 26 s on 16 vCPUs (AMD EPYC).", "r²SCAN+SOC single point with band energies (8 atoms, 128 k-points, with a search for the band edges over many further k-points): 22 s on 16 vCPUs (AMD EPYC).", "HSE06+SOC single point with band energies (8 atoms, 5×5×5 k-mesh, bands at 2 k-points): 1.8 min on 32 vCPUs (AMD EPYC).", "r²SCAN single point, 2 runs (8 atoms): 7 s (54 k-points) and 11 s (500 k-points) on 4 vCPUs (AMD EPYC).", "r²SCAN single point with band energies (8 atoms, 256 k-points, bands at 55 k-points): 15 s on 4 vCPUs (AMD EPYC).", "Together these used 72 vCPU-minutes."]}}